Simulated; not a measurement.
{"formula": "OsSi", "space_group": "P2_13", "property": "the band gap in LAK, TASK, mTASK or HLE17, semilocal stand-ins for a hybrid", "method": {"name": "a meta-GGA made for gaps, starting from the crystal as relaxed in r²SCAN", "program": "VASP 6.6.1", "settings": {"functional": "LAK"}, "run_in": "LAK", "in_general": "Each meta-GGA is self-consistent on the ground state's structure and magnetic order, without spin–orbit coupling. In our tests against measured gaps, mean errors for s–p semiconductors and wide-gap insulators were: TASK +0.1 and −0.5 eV, mTASK +0.4 and +0.5, LAK −0.2 and −2.4, HLE17 −0.3 and −1.7, and r²SCAN −0.6 and −2.5. All were low for oxides with empty d shells, and TASK averaged −0.7 in oxides and fluorides. VASP gives the levels, and our own scripts find the band edges. Any check in GPAW calls Libxc through a wrapper of our own for LAK and HLE17, and makes some of its PAW files afresh."}, "structure": {"cell": {"a": 4.758}, "sites": [["Os", "4a", 0.1264, 0.1264, 0.1264], ["Si", "4a", 0.4145, 0.4145, 0.4145]], "relaxed_in": "r²SCAN", "starting_structure": "a measured one from the Crystallography Open Database"}, "values": {"band_gap_in_LAK_in_eV": 0.75, "excess_of_the_least_direct_gap_over_the_band_gap_in_LAK_in_eV": 0.05}, "notes_on_the_results": {"notes": ["Band gap in LAK, by VASP, on the structure that r²SCAN gave: 0.75 eV, indirect, from a point near k = (0.29, 0, 0) to a point near k = (0.4, 0, 0). At their nearest, the two edges' k-points lie 0.14 Å⁻¹ apart. The least direct gap is 0.80 eV, at a point near k = (0.35, 0, 0). Here k is in the reciprocal axes of the conventional cell.", "Band gap in r²SCAN itself, by our DFT code in the ground state: 0.61 eV, indirect, from a point near k = (0.29, 0, 0) to a point near k = (0.4, 0.04, 0)."]}, "run_times": {"this_calculation": ["VASP, LAK ground state and band-edge search (8 atoms, 250 k-points): 3.0 min on 16 vCPUs (AMD EPYC)."]}}